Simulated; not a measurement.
{"material": "amorphous Si₆₅La₃₀B₅ oxynitride with 15% N", "nominal_atomic_percent": {"B": 1.85, "La": 11.12, "N": 9.44, "O": 53.49, "Si": 24.09}, "how_its_cells_were_made": "The learned potential PET-MAD-S 1.6 cooled 6 melts of about 100 atoms (starting temperature 4300 to 4500 K) at 120 K/ps, with its pressure corrected to DFT's, to 45% of their starting temperature, and then to 300 K in a few ps. VASP, in r²SCAN+rVV10 without spin, then relaxed each glass's atoms and volume at 0 K. Springs kept the hot anions from pairing. So fast a quench leaves more disorder than a real glass has, and the composition may really crystallise or unmix.", "caution": "Some of these results are doubtful; see the notes after them.", "cell": "Number 5 of 5. One cell's values scatter about the glass's.", "atoms_in_the_cell": {"B": 2, "La": 11, "N": 9, "O": 52, "Si": 23}, "structure": {"method": "A learned potential's quench, last relaxed in r²SCAN+rVV10 by our DFT code.", "cubic_cell_side_angstrom": 11.18, "positions_angstrom": {"B": [[7.93, 5.58, 3.94], [8.02, 6.69, 0.65]], "La": [[7.38, 4.26, 6.73], [7.17, 9.08, 4.59], [5.6, 9.77, 0.34], [3.85, 5.13, 1.58], [0.37, 5.86, 1.37], [1.43, 2.72, 3.01], [4.34, 6.09, 7.98], [10.91, 8.83, 10.61], [9.64, 0.75, 6.05], [1.24, 2.82, 10.09], [9.57, 0.13, 1.96]], "N": [[6.52, 3.39, 8.94], [3.22, 9.57, 0.54], [10.37, 4.06, 11.01], [8.08, 4.27, 4.1], [5.21, 5.22, 10.68], [0.04, 4.43, 8.48], [9.08, 9.05, 6.31], [7.28, 7.2, 10.79], [3.32, 8.34, 7.04]], "O": [[6.14, 2.47, 5.9], [5.29, 7.44, 1.23], [5.27, 0.36, 4.29], [2.28, 0.08, 2.66], [10.69, 4.03, 2.53], [9.16, 1.72, 3.95], [7.45, 0.12, 5.61], [4.9, 10.3, 9.45], [3.71, 2.76, 2.31], [3.5, 5.52, 5.52], [6.99, 10.67, 2.46], [1.88, 3.99, 0.79], [7.78, 6.82, 4.11], [2.33, 6.95, 0.35], [8.66, 1.75, 10.0], [0.97, 5.06, 5.83], [1.95, 5.15, 3.37], [0.25, 10.01, 3.74], [11.14, 0.85, 9.5], [9.08, 9.36, 3.3], [6.83, 9.52, 7.74], [11.02, 1.87, 1.27], [0.49, 8.74, 7.13], [9.21, 10.74, 8.35], [4.71, 2.64, 11.0], [8.81, 8.19, 8.9], [4.46, 7.73, 10.06], [5.0, 0.67, 1.57], [4.64, 7.85, 4.73], [0.62, 10.47, 0.79], [1.65, 6.51, 7.89], [5.11, 0.11, 6.85], [10.93, 8.1, 1.93], [1.96, 8.58, 9.44], [2.67, 1.08, 0.42], [5.87, 5.86, 6.02], [2.05, 7.41, 4.74], [9.25, 10.56, 10.92], [8.76, 5.47, 9.12], [8.53, 2.24, 7.48], [8.59, 2.77, 1.67], [10.33, 6.53, 6.94], [3.79, 3.95, 8.87], [10.75, 6.58, 10.31], [2.74, 9.89, 4.82], [5.14, 5.52, 3.4], [6.77, 0.68, 8.81], [10.68, 7.68, 4.66], [1.07, 0.98, 4.79], [6.67, 2.15, 3.05], [6.63, 6.62, 8.26], [8.79, 6.21, 1.49]], "Si": [[2.17, 10.77, 1.06], [9.61, 0.46, 9.73], [1.63, 10.82, 4.1], [2.04, 5.79, 4.84], [0.43, 5.54, 7.32], [10.1, 3.24, 1.23], [5.12, 3.74, 9.81], [6.01, 0.71, 2.88], [7.55, 2.1, 8.83], [5.79, 10.74, 8.22], [8.44, 9.38, 7.82], [10.42, 8.01, 6.25], [10.55, 8.67, 3.38], [4.88, 6.15, 4.8], [2.98, 8.21, 10.77], [4.0, 1.87, 1.02], [7.89, 6.83, 9.18], [5.99, 0.91, 5.71], [1.87, 8.15, 7.82], [8.14, 2.82, 3.27], [10.26, 5.1, 9.71], [5.56, 6.78, 10.97], [3.2, 8.43, 5.38]]}}, "density": {"method": "The volume that VASP's r²SCAN+rVV10 gave after the learned potential's quench.", "known_error": "It was 4% from the measured density (root mean square) in 45 oxide glasses and dense films.", "g_per_cm3": 3.75}, "thermal_conductivity": {"method": "Calculated by the harmonic theory of Allen and Feldman, in r²SCAN+rVV10 without spin, by our plane-wave PAW DFT code. That relaxed the cell's atoms again at its volume, to 0.003 eV/Å, and found its force constants by perturbation theory, at 500 eV and Γ. They were interpolated to 4×4×4 wavevectors, with the long-ranged forces of the Born charges. A mode's diffusivity sums its couplings to the others by the heat flux, and we gave that sum's delta function a Gaussian's standard deviation of 1.4 meV, which is four spacings of the lower half of the modes. The modes have Bose–Einstein statistics, and the structure is frozen at every temperature. Anharmonicity, the long free paths of sound waves, any electrons' heat and a film's interfaces are left out.", "known_error": "It usually reads low, and it failed its check on films. For about 55 bulk oxide glasses at room temperature, it gave a median 0.8 of the measured value, and 0.65 to 1.1 for eight in ten. About a quarter of those were measured as diffusivities, which we multiplied by our own heat capacities. For 19 oxide and nitride films the median was 0.8 too, but that range was 0.5 to 1.6, and it predicted the changes between one laboratory's films no better than assuming none. In–Zn and In–Ga–Zn oxides read 0.45 to 0.75, and no oxide of Hf or Zr could be checked. Other temperatures are nearly unchecked, and the cold values can be much lower still, as Si₃N₄'s was at 100 K.", "at_300_k_w_per_m_k": 0.581, "along_x_y_and_z_at_300_k_w_per_m_k": [0.535, 0.604, 0.606], "by_temperature_w_per_m_k": {"100 K": 0.3, "150 K": 0.406, "200 K": 0.483, "250 K": 0.539, "300 K": 0.581, "400 K": 0.639, "500 K": 0.674, "600 K": 0.697}}, "dielectric_response": {"method": "Perturbation theory in r²SCAN+rVV10 by our DFT code, on a shifted 2×2×2 mesh, with the ions' part from the harmonic modes at Γ. One soft mode can dominate that part in a cell.", "known_error": "These weren't themselves checked against measurements. In 356 oxide cells both constants were a median 2% above those of a method in VASP, whose static constant erred by about 25% against measured oxides. That one was 1.6 to 1.8 times too high for five of nine films with much La or Zr, and only 0.4 to 0.6 of the four highest measured constants, those of Nb₂O₅, SrTa₂O₆, LaLuO₃ and a bismuth borate.", "electronic_dielectric_constant": 3.03, "static_dielectric_constant": 9.83, "mean_born_charges_e": {"B": 1.76, "La": 3.89, "N": -2.21, "O": -1.92, "Si": 3.2}}, "notes_on_the_results": {"caution": ["In this cell, as last relaxed in r²SCAN+rVV10 by our DFT code, boron has only two neighbours within 2 Å at 2 of 2 sites. The learned potential's fast quench often leaves such atoms, which a real glass needn't have. In r²SCAN+rVV10, cells with them typically have a harmonic mode at 1,800 to 2,100 cm⁻¹, which cells without them lack."], "remarks": ["One melt gave no relaxation. The relaxation stalled."]}, "run_times": ["r²SCAN+rVV10 relaxation, perturbation theory with a field and Allen–Feldman sums in our DFT code (97 atoms): 482 s on 16 vCPUs (AMD EPYC)."]}